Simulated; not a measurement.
{"material": "amorphous Hf₆₉Zr₁₆Mg₁₅ oxide", "family": "amorphous high-κ oxides", "design": {"base": "Hf", "second": "Zr", "second_percent": 16, "third": "Mg", "third_percent": 15, "fourth": null, "fourth_percent": 0, "nitrogen": 0}, "nominal_atomic_percent": {"Hf": 24.21, "Mg": 5.26, "O": 64.91, "Zr": 5.61}, "method": "One cell of this glass, which learned potentials quenched from the melt and DFT then relaxed. One cell's values scatter about the glass's. Springs kept the hot anions from pairing. So fast a quench leaves more disorder than a real glass has, and the composition may really crystallise or unmix. VASP then calculated the cells in r²SCAN+rVV10 at one k-point, without spin. A cell counts as relaxed if no force is over 0.15 eV/Å. A learned potential proposes how the ions follow a strain or a field, and directions in which it slides are pinned. That can leave one cell's modulus a fifth too high. The moduli are Voigt's averages, an upper bound. Neighbours are counted within 1.32 times the cation's usual distance to its three nearest anions, and their means are over the cations. The mean bond length averages each kind of bond's median. The formation energy is from the elements' crystals and molecules, whose runs had their own cutoff and k-meshes, with no correction. The electrons' responses are plain r²SCAN's. The spectrum is of independent electrons on a finer mesh, with the empty bands raised by HSE06's shift. Tauc's line is fitted where α is 30,000 to 200,000 per cm, and no gap is given where it ends well below the cells' lowest transitions. The index is at 633 nm, from ε∞ in a finite field, with that spectrum's dispersion.", "check_against_measurements": {"summary": "Against measurements on dense films and bulk glasses of oxides and oxynitrides, this method's mean error, and its root-mean-square error in a change, were: density 1% low and 5% (45 cases); Young's modulus 18% low and 21% (29 cases); index 1% high and 3% (34 cases); dielectric constant κ 3% low and 37% (76 cases); Tauc gap 13% low and 23% (31 cases, and 1 with no value). Over amorphous materials of all sorts, they were 1% high and 2% for 50 bond lengths, and 1% high and 13% for 53 coordination numbers. No formation energy or thermal conductivity was compared.", "properties": {"density": {"bar": "met", "least_change_taken_as_resolved": "12%"}, "Young's modulus": {"bar": "missed, with an error in a change of 21% (23% among films), against a bar of 11% and 64% for predicting no change", "least_change_taken_as_resolved": "26%"}, "refractive index": {"bar": "missed, with an error in a change of 4.1% among films, against a bar of 3.5% and 19% for predicting no change", "least_change_taken_as_resolved": "7%"}, "dielectric constant κ": {"bar": "missed, with an error in a change of 37% (45% among films), against a bar of 15% and 90% for predicting no change", "least_change_taken_as_resolved": "57%"}, "Tauc gap": {"bar": "missed, with an error in a change of 23%, against a bar of 9% and 39% for predicting no change", "least_change_taken_as_resolved": "26%"}, "mean bond length": {"bar": "missed, with an error in a change of 2.7% among films, against a bar of 2% and 22% for predicting no change", "least_change_taken_as_resolved": "4%"}, "mean coordination number": {"bar": "missed, with an error in a change of 13% (15% among films), against a bar of 10% and 69% for predicting no change", "least_change_taken_as_resolved": "17%"}}}, "atoms_in_the_cell": {"Hf": 24, "Mg": 5, "O": 65, "Zr": 6}, "density_g_per_cm3": 8.306, "youngs_modulus_gpa": 133.137, "mean_coordination": 6.314, "mean_bond_length_angstrom": 2.111, "formation_energy_ev_per_atom": -3.641, "static_dielectric_constant": 20.409, "refractive_index": 2.09, "tauc_gap_ev": 5.362, "bulk_modulus_gpa": 133.51, "shear_modulus_gpa": 49.909, "electronic_dielectric_constant": 4.238, "hse06_gap_between_levels_at_gamma_ev": 5.326, "failures": [], "structure_from_the_learned_potential": {"cubic_cell_side_angstrom": 10.648, "positions_angstrom": {"Hf": [[1.52, 9.342, 6.372], [10.4, 5.369, 7.184], [5.844, 6.496, 0.59], [9.089, 2.806, 0.829], [6.62, 0.961, 10.403], [3.76, 0.806, 2.574], [1.574, 0.799, 10.566], [2.866, 5.929, 2.176], [0.056, 6.199, 4.108], [0.784, 7.975, 9.58], [7.785, 2.355, 7.668], [4.437, 3.37, 0.573], [1.435, 4.201, 9.507], [10.193, 5.846, 1.016], [4.846, 2.496, 5.251], [1.495, 3.06, 3.234], [4.199, 7.564, 7.769], [3.802, 9.139, 10.555], [7.129, 1.021, 3.112], [7.579, 7.057, 6.1], [1.297, 9.42, 2.857], [1.552, 2.007, 6.927], [3.08, 5.944, 5.468], [4.413, 0.649, 7.994]], "Mg": [[9.958, 0.81, 5.113], [4.634, 4.021, 8.184], [6.647, 10.123, 5.883], [9.53, 10.026, 7.939], [5.626, 5.404, 3.719]], "O": [[0.801, 2.308, 5.0], [9.317, 6.707, 2.627], [5.658, 1.909, 1.536], [6.903, 9.662, 2.546], [1.605, 0.941, 2.508], [10.364, 1.222, 0.605], [9.851, 9.461, 2.474], [6.12, 7.003, 7.486], [9.821, 4.812, 5.329], [10.623, 4.563, 2.735], [7.888, 0.547, 8.591], [9.962, 7.795, 0.301], [2.935, 10.552, 9.298], [0.613, 9.792, 4.71], [0.292, 8.464, 7.677], [5.396, 10.214, 9.583], [0.134, 0.494, 6.922], [6.571, 3.949, 7.684], [0.16, 3.779, 0.305], [6.499, 2.879, 4.145], [7.959, 8.957, 7.148], [5.084, 7.744, 9.73], [4.701, 9.98, 1.486], [4.126, 6.787, 3.884], [1.26, 4.017, 7.429], [5.146, 2.098, 9.392], [5.306, 0.556, 4.046], [4.529, 4.468, 5.145], [3.236, 1.636, 0.72], [7.731, 2.696, 9.956], [1.844, 9.416, 0.765], [1.427, 7.376, 3.048], [8.718, 2.62, 2.859], [5.822, 4.766, 10.157], [9.227, 3.824, 8.169], [3.226, 9.612, 3.469], [7.388, 6.922, 9.933], [1.582, 6.131, 0.611], [1.06, 6.426, 5.926], [6.567, 7.135, 2.393], [9.257, 7.574, 4.979], [8.621, 6.227, 7.611], [6.527, 8.358, 4.768], [5.19, 9.443, 7.312], [0.35, 5.966, 9.081], [7.268, 5.492, 4.782], [2.684, 3.901, 1.727], [6.016, 1.331, 6.661], [8.527, 4.842, 0.471], [3.078, 8.01, 6.149], [2.045, 4.979, 3.987], [3.722, 5.683, 7.365], [1.404, 2.127, 9.048], [2.75, 0.262, 6.695], [2.722, 7.923, 9.136], [7.623, 9.523, 10.477], [4.074, 7.496, 1.368], [8.046, 0.92, 1.222], [0.011, 9.97, 9.645], [3.357, 4.184, 9.718], [3.353, 2.34, 3.897], [3.67, 2.525, 7.044], [4.884, 5.029, 1.857], [8.669, 2.339, 5.875], [8.193, 0.042, 4.533]], "Zr": [[9.382, 9.955, 0.581], [8.335, 3.743, 4.499], [8.244, 8.35, 3.33], [7.683, 5.013, 9.141], [6.807, 8.704, 8.817], [5.101, 8.61, 3.092]]}}, "structure_relaxed_by_dft": {"cubic_cell_side_angstrom": 10.621, "positions_angstrom": {"Hf": [[1.516, 9.285, 6.363], [10.401, 5.407, 7.163], [5.862, 6.481, 0.584], [9.05, 2.8, 0.834], [6.565, 0.95, 10.411], [3.752, 0.817, 2.57], [1.562, 0.797, 10.532], [2.867, 5.937, 2.167], [0.047, 6.192, 4.085], [0.799, 7.96, 9.595], [7.764, 2.317, 7.676], [4.423, 3.373, 0.564], [1.412, 4.171, 9.467], [10.147, 5.838, 0.989], [4.83, 2.491, 5.237], [1.479, 3.065, 3.206], [4.203, 7.529, 7.757], [3.802, 9.117, 10.531], [7.117, 1.027, 3.117], [7.553, 7.033, 6.084], [1.286, 9.403, 2.844], [1.54, 1.995, 6.9], [3.073, 5.938, 5.445], [4.396, 0.638, 7.965]], "Mg": [[9.94, 0.793, 5.101], [4.622, 4.008, 8.167], [6.637, 10.094, 5.872], [9.52, 9.975, 7.906], [5.622, 5.384, 3.702]], "O": [[0.803, 2.301, 4.973], [9.305, 6.717, 2.606], [5.638, 1.916, 1.551], [6.872, 9.651, 2.547], [1.597, 0.928, 2.484], [10.324, 1.23, 0.592], [9.821, 9.456, 2.462], [6.12, 6.956, 7.489], [9.822, 4.801, 5.327], [10.576, 4.564, 2.716], [7.856, 0.486, 8.588], [9.911, 7.792, 0.295], [2.922, 10.532, 9.274], [0.615, 9.753, 4.7], [0.291, 8.406, 7.676], [5.367, 10.19, 9.549], [0.144, 0.472, 6.905], [6.554, 3.914, 7.641], [0.144, 3.782, 0.309], [6.499, 2.86, 4.148], [7.949, 8.921, 7.116], [5.09, 7.729, 9.71], [4.702, 9.984, 1.47], [4.12, 6.769, 3.864], [1.256, 4.017, 7.384], [5.122, 2.093, 9.377], [5.284, 0.558, 4.05], [4.523, 4.456, 5.126], [3.215, 1.646, 0.714], [7.698, 2.664, 9.92], [1.827, 9.373, 0.749], [1.441, 7.365, 3.053], [8.728, 2.591, 2.878], [5.787, 4.761, 10.101], [9.209, 3.817, 8.162], [3.218, 9.592, 3.441], [7.393, 6.905, 9.902], [1.568, 6.176, 0.619], [1.063, 6.459, 5.9], [6.566, 7.126, 2.392], [9.236, 7.552, 4.967], [8.607, 6.206, 7.58], [6.499, 8.334, 4.77], [5.184, 9.407, 7.298], [0.335, 5.948, 9.091], [7.261, 5.471, 4.763], [2.668, 3.917, 1.705], [6.01, 1.317, 6.652], [8.468, 4.823, 0.482], [3.099, 7.99, 6.125], [2.029, 4.961, 3.975], [3.709, 5.659, 7.342], [1.373, 2.119, 9.01], [2.743, 0.243, 6.675], [2.729, 7.919, 9.106], [7.559, 9.484, 10.504], [4.083, 7.487, 1.359], [8.016, 0.93, 1.23], [0.013, 9.947, 9.614], [3.329, 4.161, 9.683], [3.346, 2.361, 3.867], [3.654, 2.511, 7.021], [4.886, 5.02, 1.845], [8.667, 2.305, 5.889], [8.176, 0.025, 4.527]], "Zr": [[9.341, 9.935, 0.569], [8.337, 3.718, 4.517], [8.224, 8.341, 3.327], [7.658, 4.988, 9.088], [6.801, 8.7, 8.798], [5.089, 8.601, 3.093]]}}, "run_times": ["melt and quench on the learned potential PET-MAD-S 1.6 (with VASP's single points, to correct its pressure), 6 runs (97 to 100 atoms): 6,415 to 7,877 s each on 4 vCPUs (AMD EPYC).", "r²SCAN+rVV10 relaxation in VASP, 6 runs (97 to 100 atoms): 272 to 3,573 s each on 16 vCPUs (AMD EPYC, Intel Xeon).", "r²SCAN response to a field in VASP, 4 runs (97 to 100 atoms): 842 to 1,809 s each on 16 vCPUs (AMD EPYC, Intel Xeon).", "r²SCAN+rVV10 force constants in VASP, 4 runs (97 to 100 atoms): 671 to 1,144 s each on 16 vCPUs (AMD EPYC).", "r²SCAN+rVV10 elastic constants in VASP, 6 runs (97 to 100 atoms): 852 to 1,082 s each on 16 vCPUs (AMD EPYC, Intel Xeon).", "HSE06 levels in VASP, 4 runs (97 to 100 atoms): 255 to 316 s each on 16 vCPUs (AMD EPYC, Intel Xeon).", "r²SCAN optical spectrum in VASP, 4 runs (97 to 100 atoms): 620 to 2,055 s each on 16 vCPUs (AMD EPYC, Intel Xeon)."]}